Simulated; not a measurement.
{"formula": "SrY2F8", "space_group": "C2/m", "property": "effective masses", "method": {"name": "r²SCAN without spin–orbit coupling or phonons, as the bare bands' conductivity masses, averaged over each edge's carriers at 300 K", "program": "The DFT code and BoltzTraP2 26.3.1", "known_error": "We have no test on bands as narrow as its holes', whose masses depend strongly on the functional, and whose real carriers often hop as small polarons, while in our tests the electrons' masses of 12 semiconductors were 8% off HSE06's."}, "notes": ["A carrier's mass is the harmonic mean over directions.", "The distance to the next band is the least at one k-point, among the states within 0.1 eV of the edge.", "Coordinates of k are in the reciprocal axes of the conventional cell.", "The remaining notes are on the crystal's structure and ground state.", "The gap of a halide in r²SCAN is typically 25 to 35% too narrow, by our tests."], "structure": {"cell": {"a": 6.891, "b": 10.237, "c": 4.203, "beta": 101.83}, "sites": [["Sr", "2a", 0, 0, 0], ["Y", "4h", 0, 0.3219, 0.5], ["F", "4g", 0, 0.2472, 0], ["F", "4i", 0.3794, 0, 0.2063], ["F", "8j", 0.1887, 0.1354, 0.5723]], "relaxed_in": "r²SCAN", "starting_structure": "a calculated one, made by putting other elements into a structure from the Materials Project or the Crystallography Open Database and relaxing it with the learned potential PET-OMat"}, "values": {"electron_mass_mₑ": 1.2, "electron_masses_by_direction_mₑ": {"at 8° from the normal to the ab plane": 1.0, "at 8° from a": 1.1, "along b": 1.4}, "electron_density_of_states_mass_mₑ": 1.1, "effective_density_of_conduction_states_at_300_K_per_cm3": 2.9e+19, "conduction_bottom_at": "Γ", "distance_to_the_next_conduction_band_eV": 0.61, "hole_mass_mₑ": 7.3, "hole_masses_by_direction_mₑ": {"at 15° from [10−1]": 3.7, "along b": 12, "at 13° from [101]": 18}, "hole_density_of_states_mass_mₑ": 7.5, "effective_density_of_valence_states_at_300_K_per_cm3": 5.2e+20, "valence_top_at": "zone-boundary point k = (0, 1, 0.5)", "distance_to_the_next_valence_band_eV": 0.14}, "ground_state": {"method": "r²SCAN", "program": "dft", "energy_above_hull_meV_per_atom": 22, "magnetic_order": "none"}, "run_times": {"this_property": ["r²SCAN single point with band energies, 2 runs (11 atoms, 80 k-points): 13 s (bands at 109 k-points) and 13 s (bands at 115 k-points) on 4 vCPUs (AMD EPYC).", "r²SCAN single point with band energies, 3 runs (11 atoms, 80 k-points): from 6 s (bands at 320 k-points) to 10 s (bands at 296 k-points) on 16 vCPUs (AMD EPYC), summing to 24 s.", "BoltzTraP2, band interpolation and Boltzmann transport (11 atoms, 6 bands, 480 irreducible k-points): 7 s on 4 vCPUs (Intel Xeon).", "Together these used 8.6 vCPU-minutes."]}}